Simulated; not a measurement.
{"formula": "CaCoIrP2", "space_group": "I-4m2", "property": "electric field gradients and quadrupole couplings", "method": {"name": "r²SCAN", "program": "dft", "known_error": "These runs use the DFT code's usual PAW data, as the ground state did."}, "notes": ["The gradients are for atoms at rest. Vzz is the tensor's principal value of largest size. A coupling is the size of eQVzz/h, for the isotope's tabulated quadrupole moment Q (Stone, IAEA, INDC(NDS)-0833, 2021).", "Spin–orbit coupling is left out, which can move the gradients at and beside Ir. In our tests it moved some heavy elements' by next to nothing, and Bi's in Bi₂Se₃ by over half.", "The gradients are those of the magnetic state, whose order, uneven filling of the orbitals or slight distortion can give a site a gradient or an asymmetry that the structure's symmetry forbids. Where it makes a site's atoms differ, the largest is given. An NQR line leaves out the hyperfine field of that order, which would split it.", "The remaining notes are on the crystal's structure and ground state.", "r²SCAN puts the magnetic metals Cr, Fe and Co too low in energy beside many of their compounds, so one that has been made can seem unstable, most of all where that element is among its competing phases.", "r²SCAN can give a metal moments that are too large, or that the real one lacks, and can choose the wrong order."], "caution": "Some of these results are doubtful; see the notes after them.", "structure": {"cell": {"a": 3.967, "c": 9.635}, "sites": [["Ca", "2a", 0, 0, 0], ["Co", "2c", 0, 0.5, 0.25], ["Ir", "2d", 0, 0.5, 0.75], ["P", "4e", 0, 0, 0.3746]], "relaxed_in": "r²SCAN", "starting_structure": "a calculated one from the Alexandria database"}, "values": {"sites": {"Ca": {"Vzz_1e21_V_per_m2": -1.11, "asymmetry": 0.03, "isotope": "43Ca", "quadrupole_coupling_size_MHz": 1.1, "highest_NQR_line_MHz": 0.235}, "Co": {"Vzz_1e21_V_per_m2": -1.51, "asymmetry": 0.03, "isotope": "59Co", "quadrupole_coupling_size_MHz": 15.4, "highest_NQR_line_MHz": 3.3}, "Ir": {"Vzz_1e21_V_per_m2": 0.61, "asymmetry": 0.35, "Vzz_axis": "at right angles to c", "isotope": "191Ir", "quadrupole_coupling_size_MHz": 12.0, "highest_NQR_line_MHz": 6.14}, "P": {"Vzz_1e21_V_per_m2": 4.62, "asymmetry": 0.02}}}, "ground_state": {"method": "r²SCAN", "program": "dft", "energy_above_hull_meV_per_atom": 80, "magnetic_order": "antiferromagnetic"}, "notes_on_the_results": {"notes": ["At Ir, a coarser mesh of k-points changes the gradient by 13%.", "By Löwdin's projections in the DFT code, Ir's d orbitals hold 8.16 electrons, and dxy + dx²−y² − (dxz + dyz)/2 − dz² is +0.06, with z along the axis of Vzz. These counts move charge from anions to cations, so they compare only between sites with like neighbours, and to about 0.03 electron. A positive imbalance makes Vzz more positive, but uneven p orbitals, which aren't counted, often outweigh it.", "The gradient at Ir is less sure than the known error says.", "At Ca, Co and P, a coarser mesh of k-points may change the gradient by up to a quarter, or by 0.04 × 10²¹ V/m² where it is small."]}, "run_times": {"this_property": ["r²SCAN single point with electric field gradients (10 atoms, 2,640 k-points, spin-polarised): 1.9 min on 16 vCPUs (Intel Xeon).", "r²SCAN single point with electric field gradients on a coarser k-mesh as a check (10 atoms, 1,400 k-points, spin-polarised): 75 s on 16 vCPUs (Intel Xeon).", "r²SCAN single point (10 atoms, 600 k-points, spin-polarised): 46 s on 16 vCPUs (AMD EPYC).", "Together these used 62 vCPU-minutes."]}}